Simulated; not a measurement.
{"what": "Modifying a surface, as before an etch: added HF, on Ge(100)-(2×1), with one H on each dimer atom", "coverage": "3 HF molecules in the cell, which is 2.3 per nm², or 3/8 for each (1×1) cell of the unreconstructed face", "series": "The coverage changes, through 1, 2, 3, 4 and 6 in the cell.", "method": "Plane-wave PAW DFT in our DFT code, with a smooth cutoff centred on 570 eV, a Γ-centred 3×3 mesh, a dipole correction, and Gaussian smearing of 0.02 eV, extrapolated to zero. Slabs and gases were relaxed in r²SCAN+rVV10. RPBE, rev-vdW-DF2 and HSE06 are single points on the r²SCAN+rVV10 structures and lattice, and of those only rev-vdW-DF2 has dispersion. The cell keeps the untreated lattice, so a modified layer can be strained. Energies have no zero-point, thermal or spin–orbit terms, and none is a barrier. Each slab's energy had a search for lower electronic states, spin-polarised ones included (a lighter one in HSE06). Each gas is the lowest of a few shapes, in each functional's own lowest spin, which needn't be the measured ground state.", "starting_surface": "Ge₅₆H₂₄, over 128.0 Å². The slab was cut from the bulk crystal, with 7 atomic layers and an H-capped back. The lowest 2 layers and their H are held.", "search": "Basin hopping with short anneals, on the learned potentials PET-MAD-XS and PET-MAD-S (1.6), which have no spin, tried 5,139 structures, with the added atoms on the surface, in its bonds and beneath it. From the lowest, 200 more were tried on another learned potential. In at least one round the lowest there didn't count, as part of its layer had come off or stood too high. The lowest structures on like materials, at a neighbouring coverage (after a further search) and with other added elements were also tried here, first on a learned potential. The surface's own atoms could move, but none was added or lost. A structure didn't count if a molecule had come off (but for a hydride that hydrogen bonds hold), if two like added atoms had bonded, if one lay among the held atoms, or if it stood over 6 Å above the starting top. DFT calculated 20 of them and relaxed 14, with PET-MAD-S choosing the optimiser's steps. The lowest in this cell needn't be the real surface's form, nor one that it can reach.", "known_errors": "This kind's check against measurements passed for structures, and missed for energies and levels. In r²SCAN+rVV10, 25 bond lengths of adatoms on metals, Si and Ge were off by a mean 1.3% (0.03 Å), and the commonest site was right in all 30 layers, though for I on Ni(100) the lowest structure was a rebuilt one, and not the measured overlayer. It overbound H, O, Cl and I on metals by a mean 12% of the bond to the free atom (0.41 eV in 14 cases, against a mark of 8%), and by 28% in the four with a halogen. On those 14, rev-vdW-DF2 erred by 12% and RPBE by 5%. They take the lowest calculated coverage, which can be below the measured one. In r²SCAN+rVV10, eight changes of a work function, ionisation energy or electron affinity were off by a mean 38% (0.51 eV, against a mark of 25%), and 11 of 12 measured signs were right. The largest error was 87% (2.6 eV), for O on diamond, where the search found a rebuilt layer that the real surface needn't have. No binding energy was checked on a semiconductor. Against nine measured enthalpies of reactions among main-group gases, the bare electronic energies were off by a mean 2% (0.16 eV) in r²SCAN+rVV10, 8% in RPBE, 5% in rev-vdW-DF2 and 2% in HSE06. Against four of tungsten's fluorides, which also lack spin–orbit coupling, r²SCAN+rVV10 overbound by a mean 7% (0.9 eV). Removal energies haven't been checked against measurements, and aren't etch rates. They can jump by several eV between coverages, with how well the hole heals. Of about 1,600 whose remaining atoms another calculation also reached, a fifth were over 10% lower with the rest in its lowest known form. RPBE's removal energies can be far below the others'. In one test each on Si, TiN and HfO₂, relaxing the slabs in RPBE at its own volume raised them by 1, 5 and 19% (up to 0.65 eV), which closed under a fifth of that difference. A second search, twice as hard and from another seed, ended over 0.05 eV a cell above or below the first in 3 of 78 plain overlayers, and in 33 of 76 rebuilt layers. Those 33 differed by a median 3% of the mean reaction energy (0.04 eV), and four by over 10%. On the same structures and one k-point, VASP differed from our DFT code by a mean 0.7% in both 173 reaction energies (0.01 eV) and 100 removal energies (0.03 eV). Lower structures can still have been missed. A rebuilt layer's shift of levels depends on the structure that its search ended in, which all the methods share. In 76 such layers a second search moved it by a mean 22% (0.24 eV) in r²SCAN+rVV10, and by up to 2 eV, with a change of sign. It moved 78 plain overlayers' shifts by a mean 4%, and seven of those by 0.05 to 0.5 eV.", "lowest_structure_in_r²SCAN+rVV10": "Back bonds broken in the cell: 2. Added atoms that lie beneath a neighbour: 0. Still whole: 1 of the 3 HF.", "reaction_energies_eV (negative is downhill)": [{"reaction": "HF(g) → HF(surface, split or whole)", "mean_from_the_starting_surface": {"r²SCAN+rVV10": -0.52, "RPBE": -0.1, "rev-vdW-DF2": -0.41, "HSE06": -0.26}, "methods_on_its_sign": "they agree", "mean_from_2_to_3_in_the_cell": {"r²SCAN+rVV10": -0.46, "RPBE": -0.04, "rev-vdW-DF2": -0.35, "HSE06": -0.27}}], "taking_off_an_atom": {"about": "The energy to take one atom of the surface into the gas, alone or with ligands from within 5 Å. PET-MAD-S ranked up to 12 unlike atoms that have enough within that reach, mostly with only their own and the nearest others, and DFT relaxed what the easiest of those left behind. That had no further search, so each value is an upper bound on its reaction's energy in this cell. A lone atom was taken from a modified site. Bonds and moves are net changes, since a like atom can drop into the hole. Only these products were tried.", "from_this_surface": [{"leaves_as": "GeF₂(g)", "its_unpaired_electrons_in_r²SCAN+rVV10": 0, "energy_eV": {"r²SCAN+rVV10": 1.46, "RPBE": 0.48, "rev-vdW-DF2": 1.1, "HSE06": 1.06}, "methods_on_the_sign": "they agree", "bonds_cut": {"Ge–Ge": 2, "Ge–H": 2, "F–H": 1, "Ge–F": 1}, "net_bonds_gained_by_the_rest": {"Ge–H": 3}, "its_ligands": "It had none of its 2 ligands, and took 2 from other atoms.", "atoms_tried": 7, "largest_move_of_the_rest_Å": 2.16}], "from_the_starting_surface": [{"leaves_as": "GeH(g)", "its_unpaired_electrons_in_r²SCAN+rVV10": 1, "energy_eV": {"r²SCAN+rVV10": 5.78, "RPBE": 4.53, "rev-vdW-DF2": 5.07, "HSE06": 5.62}, "methods_on_the_sign": "they agree", "bonds_cut": {"Ge–Ge": 3}, "its_ligands": "It had 1 of its 1 ligand already.", "atoms_tried": 3, "largest_move_of_the_rest_Å": 1.47, "with_the_rest_in_its_lowest_known_form": {"about": "Another calculation reached a lower structure of the remaining atoms, by taking GeI off the surface with H replaced by I (1 in the cell). Getting there from this one may take several hops, which weren't calculated.", "energy_eV": {"r²SCAN+rVV10": 5.58, "RPBE": 4.3, "rev-vdW-DF2": 4.84, "HSE06": 5.41}}}]}, "the_modified_layer": {"about": "All in r²SCAN+rVV10, as means over each group. For the surface's own atoms, two numbers are the values before and after the modification. Bonds are judged by distance. A back bond joins two of the starting surface's atoms, other than H and terminal groups, and counts as broken once it's 25% longer or another atom has gone into it. ICOHP (more negative for a stronger covalent bond, and not a bond energy) and the bond order ICOBI come from our DFT code's own, still provisional projection, and compare only between bonds of the same elements. Bader's charges are left out where their basins are in doubt. Löwdin's depend on the projection, and show only trends. The starting surface already has atoms like the added ones, so which count as added, here and in the structure, goes only by matching their places, and differs from the net change. That also counts any contact that has only slipped across our limit for a bond, with hardly a move.", "added_atoms": [{"atoms": "2 F, bonded to 1 Ge", "height_over_those_Å": 1.11, "Bader_charge_e": -0.74, "Löwdin_charge_e": -0.48, "F–Ge": {"length_Å": 1.771, "ICOHP_eV": -6.48, "ICOBI": 0.62}}, {"atoms": "1 F, bonded to 1 H", "height_over_those_Å": 0.16, "Bader_charge_e": -0.79, "Löwdin_charge_e": -0.48, "F–H": {"length_Å": 0.943, "ICOHP_eV": -9.23, "ICOBI": 0.65}}, {"atoms": "3 H, bonded to 1 Ge", "height_over_those_Å": 0.58, "Bader_charge_e": -0.31, "Löwdin_charge_e": -0.03, "H–Ge": {"length_Å": 1.536, "ICOHP_eV": -5.96, "ICOBI": 0.94}}], "net_change_in_the_count_of_H_atoms, by_their_bonds_to_atoms_other_than_H": {"H on F": 1, "H on Ge": 2}, "lowest_and_highest_added_atom_over_the_starting_top_Å": [-0.88, 0.71], "mean_distance_to_the_nearest_like_added_atom_Å": {"F": 2.58, "H": 4.03}, "the_surface's_atoms": [{"atoms": "1 Ge, bonded to 2 F of the added atoms", "rise_Å": -0.1, "Bader_charge_e": [0.31, 1.17], "change_of_Löwdin_charge_e": 0.9, "back_bonds_an_atom": {"before": 3.0, "kept": 2.0, "broken": 1.0}, "kept_back_bonds": {"to": "Ge", "length_Å": [2.447, 2.435], "ICOHP_eV": [-5.22, -5.52], "ICOBI": [0.906, 0.859]}}, {"atoms": "3 Ge, bonded to 1 H of the added atoms", "rise_Å": 0.12, "Bader_charge_e": [0.31, 0.64], "change_of_Löwdin_charge_e": 0.08, "back_bonds_an_atom": {"before": 3.0, "kept": 2.0, "broken": 1.0}, "kept_back_bonds": {"to": "Ge", "length_Å": [2.447, 2.431], "ICOHP_eV": [-5.22, -5.3], "ICOBI": [0.906, 0.92]}}], "broken_back_bonds_in_the_cell": 2, "held_by_hydrogen_bonds_alone": {"HF": 1}}, "levels_eV": {"about": "The edges are the highest filled and lowest empty levels on the mesh, from the vacuum over the top face. The whole slab's are often states of its untreated back, so the upper half's take only levels with a third or more of their weight above about the starting slab's middle, and can jump by 1 eV or more as a level crosses that share. They are a thin slab's, which may be surface states, and aren't the bulk's ionisation energy or electron affinity.", "edges": {"r²SCAN+rVV10": {"before": {"whole_slab": [-4.92, -3.54], "upper_half": [-4.92, -3.54]}, "after": {"whole_slab": [-5.37, -3.83], "upper_half": [-5.37, -3.83]}}, "HSE06": {"before": {"whole_slab": [-5.09, -3.35], "upper_half": [-5.09, -3.35]}, "after": {"whole_slab": [-5.56, -3.67], "upper_half": [-5.56, -3.67]}}}, "rise_of_the_vacuum_level_over_the_held_atoms'_potential": {"r²SCAN+rVV10": 0.47, "RPBE": 0.44, "rev-vdW-DF2": 0.45, "HSE06": 0.49}}, "other_structures": {"others_that_r²SCAN+rVV10_relaxed_to_within_0.01_to_0.2_eV_a_cell": 5}, "structure": {"about": "Relaxed in r²SCAN+rVV10, in Cartesian Å, and without its 56 deepest atoms.", "cell": [[11.313, 0.0, 0.0], [0.0, 11.313, 0.0], [0.0, 0.0, 30.0]], "added": ["F 8.49 11.26 13.42", "F 10.86 0.54 12.72", "H 3.97 1.76 12.00", "H 10.24 6.80 11.98", "H 7.32 3.95 11.91", "F 1.25 10.03 11.83"], "others": ["H 9.39 0.19 13.26", "H 3.05 8.28 12.72", "H 5.77 11.13 12.71", "H 8.30 8.57 12.70", "H 5.53 5.81 12.66", "H 9.10 2.36 12.56", "H 2.22 3.44 12.54", "H 0.57 5.03 12.53", "Ge 2.98 2.76 11.40", "Ge 11.21 5.78 11.37", "Ge 8.36 2.96 11.37", "Ge 7.90 8.99 11.28", "Ge 6.17 10.78 11.27", "Ge 3.37 7.95 11.26", "Ge 5.13 6.19 11.23", "Ge 0.12 11.20 11.16", "Ge 7.11 1.36 10.03", "Ge 1.47 7.03 10.01", "Ge 9.88 4.27 10.00", "Ge 4.33 9.81 9.99", "Ge 4.22 4.29 9.98", "Ge 9.77 9.87 9.97", "Ge 6.99 7.15 9.96", "Ge 1.49 1.49 9.96"]}, "run_times": ["r²SCAN+rVV10 relaxation of the starting surface in our DFT code, with other functionals' single points (80 atoms): 1,788 s on 16 vCPUs (Intel Xeon).", "r²SCAN+rVV10 relaxations of a gas in our DFT code, with other functionals' single points, 3 runs (2 to 3 atoms): 582 to 1,851 s each on 8 vCPUs (AMD EPYC).", "relaxations with the treatment undone, on the learned potential PET-MAD-S (1.6): 20 s on 16 vCPUs (AMD EPYC 9755).", "r²SCAN+rVV10 relaxations of the surfaces that products leave behind, in our DFT code, with other functionals' single points (78 atoms): 8,204 s on 16 vCPUs (Intel Xeon).", "HSE06 single points in our DFT code, from r²SCAN+rVV10's states, 2 runs (80 to 86 atoms): 97 to 100 s each on one H100.", "a look for atoms to remove, on the learned potential PET-MAD-S (1.6): 40 s on 16 vCPUs (Intel Xeon).", "basin hopping on the learned potentials PET-MAD-XS and PET-MAD-S (1.6), 3 runs (86 atoms): 776 to 1,161 s each on 16 vCPUs (AMD EPYC).", "random changes to structures, with no calculation: 4 s on 4 vCPUs (AMD EPYC).", "relaxations with a learned potential, and not DFT, 4 runs (86 atoms): 1 to 21 s each on one shared H100.", "r²SCAN+rVV10 relaxations of a coverage's candidates in our DFT code, with other functionals' single points (86 atoms): 5,685 s on 16 vCPUs (Intel Xeon).", "r²SCAN+rVV10 relaxations of the surfaces that products leave behind, in our DFT code, with other functionals' single points (83 atoms): 1,743 s on 32 vCPUs (Intel Xeon)."]}